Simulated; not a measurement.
{"formula": "SnS", "space_group": "Cmcm", "property": "point defect", "of": {"defect": "N on S's site"}, "method": {"name": "HSE06 supercell at one k-point, with the atoms held where r²SCAN+rVV10 left them after a search in PBEsol, and corrected for its size", "program": "VASP 6.6.1, with our DFT code for the band gap and the permittivities, and pydefect 0.10.1 for the correction", "known_error": "Only two deep acceptors' levels were checked, which were 0.06 and 0.13 eV deeper than measured."}, "notes": ["Charges from +1 to −1 were calculated, in a supercell of 48 atoms whose images lie 11.6 Å apart. There, at one mean-value k-point, away from Γ, VASP relaxed eight defect structures with PBEsol, and then, with r²SCAN+rVV10, the best at each charge that the defect held. A relaxation stops, often at its first step in the second functional, once it is predicted to gain under 4 meV more in the first or 8 meV in the second, and that gain is counted. One that runs out of steps may have up to 50 meV left. The size correction (after Kumagai and Oba) uses a static permittivity taken as 20 to over 200 by axis. In our DFT code's perturbation theory with r²SCAN a polar vibration is imaginary, at 97i cm⁻¹, so the crystal has no static permittivity of its own, and that vibration is taken as real and very soft.", "Only the nearest neighbours are listed, so longer bonds may be left out.", "A shallow level's depth isn't the hybrid's own, since the model takes its mass and permittivity from the study in r²SCAN.", "The remaining notes are on the crystal's structure and ground state.", "A real form can lie above another if it is made at high pressure or temperature. DFT can also misrank two forms, as r²SCAN puts rutile above anatase, and hcp Co above bcc."], "caution": "Some of these results are doubtful; see the notes after them.", "values": {"host_band_gap_eV": 0.56, "stable_charges": [0, -1], "transition_levels": [{"charges": "0/-1", "above_valence_band_eV": 0.0, "below_conduction_band_eV": 0.56, "kind": "shallow acceptor"}]}, "structure": {"cell": {"a": 4.062, "b": 11.565, "c": 4.063}, "sites": [["Sn", "4c", 0, 0.1251, 0.25], ["S", "4c", 0, 0.3476, 0.25]], "relaxed_in": "r²SCAN+rVV10", "starting_structure": "a calculated one from the Materials Project"}, "ground_state": {"method": "r²SCAN+rVV10", "program": "our DFT code", "energy_above_hull_meV_per_atom": 23, "magnetic_order": "none"}, "notes_on_the_results": {"notes": ["By its imaginary polar vibration the perfect crystal would distort at 0 K, and these numbers are for the undistorted form.", "VASP then ran HSE06 on two of the defect's structures and on the perfect cell, with the atoms held. Those are the states that were stable in r²SCAN or might become so, and the hybrid hasn't tested any other charge. The valence-band top is the perfect cell's highest level, moved by r²SCAN's step from its k-point to the true top, and the gap of 0.6 eV is HSE06's by our DFT code. These values leave out spin–orbit coupling, which narrows the ground state's gap by 0.02 eV.", "As the Fermi level rises through the gap, the defect's charge goes from 0 to −1. (0/−1) is shallow: no deeper state of its hole was found, and a hydrogen-like model with a calculated band mass of 0.13 free-electron masses binds it by under 0.01 eV. No positive state was found to be stable in the gap.", "Counting from the valence-band top, the study from r²SCAN+rVV10's energies, in the same gap, has (0/−1) shallow, under 0.01 eV from the valence-band top by a hydrogen-like model.", "At a charge of −1, it has 3 Sn at 2.11 to 2.16 Å, where S had 5 Sn at 2.57 to 2.89 Å (of which 2 Sn are now 3.28 to 3.33 Å away), and lies 0.4 Å off the site.", "In HSE06 some of the charge is in a band at a charge of 0, so that state is left out.", "These further numbers aren't settled. A state at a charge of 0 isn't counted, since some of the charge is in a band. If it is counted, then by HSE06's own states, at 0 and −1, (0/−1) lies 0.13 eV inside the valence band. The energy of so spread a hole depends on the cell. At its one k-point, the perfect crystal's highest filled level lies 0.31 eV below the valence-band top, and the hole gains up to 0.11 eV by exchange with itself.", "The remaining notes are on the crystal's structure and ground state.", "The crystal lies 23 meV per atom above another structure of this formula, a measured one (COD 8104281) in space group Pnma.", "In r²SCAN+rVV10, a gap as narrow as this crystal's is often half the real one, or less."]}, "run_times": {"this_property": ["Our DFT code, r²SCAN single point, 2 runs (4 atoms): 3 s (120 k-points) and 7 s (400 k-points) on 4 vCPUs (AMD EPYC).", "Our DFT code, r²SCAN single point with band energies, 5 runs (4 atoms): from 5 s (240 k-points, bands at 10 k-points) to 8 s (240 k-points, bands at 239 k-points) on 4 vCPUs (AMD EPYC), summing to 30 s.", "Our DFT code, HSE06 single point with band energies (4 atoms, 300 k-points, bands at 5 k-points): 54 s on 16 vCPUs (Intel Xeon).", "Our DFT code, r²SCAN DFPT Γ-point phonons, permittivity and Born charges with their ground state (4 atoms, 240 k-points, 750-point k-mesh for the density and further k-points of its own for the field's response): 36 s on 16 vCPUs (AMD EPYC).", "pydefect, finite-size charge corrections, 8 runs: 2 to 3 s each on 4 vCPUs (AMD EPYC), summing to 21 s.", "Its runs, timed or not, include those on the perfect crystal, and the semilocal search for the defect's structures."]}}